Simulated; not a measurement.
{"formula": "InTe", "space_group": "Fm-3m", "property": "the optical frequencies, with the atoms that move in each", "method": {"name": "lattice dynamics at Γ, starting from the crystal as relaxed in rVV10", "program": "VASP 6.6.1", "run_in": "rVV10", "as_run": ["VASP calculated the vibrations at Γ from displacements in rVV10, for the relaxed crystal."], "in_general": "The harmonic frequencies at the zone centre of the primitive cell are calculated in the ground state's own method and magnetic order, for a metal or an insulator. They leave out the longitudinal shift, anharmonicity and the rest of the zone, so they can't show that a crystal is stable. Against 15 or more crystals' measurements, r²SCAN's and HSE06's highest frequency was typically 2 or 3% off, more if soft. Our DFT code gives the force constants, or VASP the forces on displaced atoms, from which our own scripts take them. The scripts impose the crystal's symmetry and the acoustic sum rule, and find the modes."}, "notes": ["VASP calculated the vibrations at Γ from displacements in rVV10, for the relaxed crystal."], "structure": {"cell": {"a": 6.35}, "sites": [["In", "4a", 0, 0, 0], ["Te", "4b", 0.5, 0.5, 0.5]], "relaxed_in": "rVV10", "starting_structure": "a measured one from the Crystallography Open Database"}, "values": {"lowest_optical_vibration_at_Γ_in_cm⁻¹": 75, "highest_vibration_at_Γ_without_the_longitudinal_shift_in_cm⁻¹": 75}, "notes_on_the_results": {"notes": ["Optical vibrations at Γ in cm⁻¹: 75 (×3). Its kinetic energy is 53% In and 47% Te.", "Each element's frequency in cm⁻¹, if one of its atoms moved in every primitive cell, all in step, with the other atoms held, as a root mean square over sites and directions: In 55 and Te 52. The root mean square of all the frequencies at Γ, with the three acoustic ones as zero, is 53 cm⁻¹."]}, "run_times": {"this_calculation": ["VASP, rVV10 forces in one displaced cell for Γ phonons, 2 runs (2 atoms, 15×15×15 k-mesh): 61 to 64 s each on 16 vCPUs."]}}